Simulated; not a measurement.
{"formula": "Na3PmDy2Te6", "space_group": "C2/m", "property": "refractive index and optical absorption", "method": {"name": "r²SCAN+rVV10 by independent particles, moved to HSE06's gap, without excitons, local fields, phonons or spin–orbit coupling", "program": "our DFT code", "known_error": "We have no test with 4f electrons held in the core, and in our tests on 54 other crystals with direct gaps over 1.2 eV, it missed the refractive index measured below the gap by 3% on average."}, "notes": ["If p, d or f levels of Te form a band edge, spin–orbit coupling mixes them, which can brighten a weak or forbidden transition, though not one that parity forbids, and can shrink the spread between polarisations. The 4f electrons of Pm and Dy are held in the core, so every transition from or to them is missing, and the real crystal can absorb light below these onsets.", "The onsets share the error of HSE06's gap. In our tests on six semiconductors with 4f electrons in the core, HSE06's gap was narrower than the measured one, mostly an edge of absorption, by 0.35 eV on average and by up to 0.6.", "Coordinates of k are in the reciprocal axes of the conventional cell.", "The remaining notes are on the crystal's structure and ground state.", "Pm and Dy are calculated as trivalent, with their 4f electrons held in the core, so those moments and levels are left out. Their PAW files are pslibrary's, regenerated with an added f projector that was set by agreement with VASP.", "The gap in r²SCAN+rVV10 is typically 20 to 30% too narrow, by our tests.", "With spin–orbit coupling a gap in r²SCAN+rVV10 is usually too narrow, so it needn't be nearer the real one than the gap without.", "The ground state's values with spin–orbit coupling are our DFT code's without it, plus the changes that VASP finds in r²SCAN, since our DFT code can't add it with our PAW files that hold 4f electrons in the core."], "caution": "Some of these results are doubtful; see the notes after them.", "values": {"refractive_index_at_long_wavelengths": 2.63, "electronic_permittivity": 6.91, "refractive_index_at_589_nm": 2.98, "refractive_index_at_589_nm_by_polarisation": {"perpendicular to the ab plane": 2.76, "along b": 3.08, "along a": 3.08}, "birefringence_at_long_wavelengths": 0.177, "birefringence_at_589_nm": 0.325, "abbe_number": null, "onset_of_direct_absorption_at_1_per_μm_eV": 2.81, "onset_above_band_gap_eV": 1.06, "onset_of_direct_absorption_at_10_per_μm_eV": 2.88, "direct_absorption_at_589_nm_per_μm": 0, "efficiency_of_an_ideal_solar_cell_0.5_μm_thick_by_direct_absorption_percent": 4.3}, "structure": {"cell": {"a": 7.656, "b": 13.263, "c": 7.854, "beta": 108.97}, "sites": [["Na", "2a", 0, 0, 0], ["Na", "4g", 0, 0.3356, 0], ["Pm", "2d", 0, 0.5, 0.5], ["Dy", "4h", 0, 0.167, 0.5], ["Te", "4i", 0.2394, 0, 0.7371], ["Te", "8j", 0.249, 0.3303, 0.7374]], "relaxed_in": "r²SCAN+rVV10", "starting_structure": "a calculated one from the Alexandria database"}, "ground_state": {"method": "r²SCAN+rVV10", "program": "our DFT code", "energy_above_hull_meV_per_atom": 1, "magnetic_order_without_4f_moments": "none"}, "notes_on_the_results": {"notes": ["Every transition is moved up by 0.37 eV, which makes the least direct gap 2.38 eV, as in HSE06. The band gap in HSE06 is 1.74 eV, and without phonons nothing is absorbed between the two.", "The transition across r²SCAN+rVV10's least direct gap, at a point near k = (0, 0.8, 0), is forbidden or nearly so: its Kane energy 2|p|²/m is under 0.01 eV. The first transition at that point whose mean Kane energy is 1 eV or more lies 0.68 eV higher.", "Direct absorption that is under 1 per μm, but can still matter in a thick piece, begins at the least direct gap of 2.38 eV.", "Some polarisation reaches 1 per μm at 2.80 eV, and at 2.89 eV all of them do, a spread of 0.08 eV. The first polarisation lies at 4° from a and the last perpendicular to the ab plane, 87° apart.", "Up to 9 eV, the mean ε₂, smoothed by 0.1 eV, has peaks of 15 at 3.1 eV and 11 at 5.3 eV.", "The mean index rises by 0.4544 from 656 to 486 nm, for an Abbe number of 4.4, which doesn't count, since the crystal absorbs at or near those wavelengths.", "Sunlight (AM1.5G) offers 21.2 mA/cm² above the band gap of 1.74 eV, of which a film 500 nm thick on a mirror, with no reflection at its front, absorbs 3.4 by direct transitions. With only the radiative loss of a perfect absorber with that gap, a film's efficiency would be 4.3%. With so indirect a gap a real film also absorbs with a phonon's help, as silicon does, and could be far more efficient.", "Spin–orbit coupling, which is left out, narrows the least direct gap by an estimated 0.13 eV, and may move the onsets by as much. A solar cell's efficiency could be far from this one.", "The remaining notes are on the crystal's structure and ground state.", "The ground state's band edges weren't searched for again with spin–orbit coupling, so its gap with that may be too wide."]}, "run_times": {"this_property": ["Our DFT code, HSE06 single point with band energies (12 atoms, 36 k-points, bands at 4 k-points): 3.6 min on 16 vCPUs (Intel Xeon).", "Our DFT code, r²SCAN+rVV10 single point with independent-particle optics (12 atoms, 45 k-points, 159 bands, k·p interpolation between the k-points): 3.6 min on 4 vCPUs (Intel Xeon).", "Our DFT code, r²SCAN+rVV10 single point with independent-particle optics (12 atoms, 45 k-points, 1 k-point for the optics, 39 empty bands): 64 s on 4 vCPUs (Intel Xeon).", "Together these used 77 vCPU-minutes."]}}